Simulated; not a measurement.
{"formula": "Cu2TiGa", "space_group": "Fm-3m", "property": "Bader charges", "method": {"name": "r²SCAN, with Bader's analysis of the density", "program": "our DFT code", "known_error": "In our tests on over 100 crystals, our DFT code's and VASP's mean charges of an element differed by 0.01 e in the median, and by about 0.3 e at most, in perchlorates, where our DFT code's match a calculation with all the electrons."}, "notes": ["A Bader charge is not an oxidation state: in a salt it's usually smaller, and in an alloy it also counts how the atoms share the space.", "Our own script averages the atoms' charges, and gives any maximum of the density on a bond between two like atoms of a non-metal or metalloid to those atoms.", "Electrons between the atoms, as in an electride, count as an atom's unless the density has a maximum there."], "structure": {"cell": {"a": 5.963}, "sites": [["Cu", "8c", 0.25, 0.25, 0.25], ["Ti", "4a", 0, 0, 0], ["Ga", "4b", 0.5, 0.5, 0.5]], "relaxed_in": "r²SCAN", "starting_structure": "a calculated one from the Materials Project"}, "values": {"mean_charges_e": {"Cu": -0.61, "Ti": 1.35, "Ga": -0.13}, "mean_basin_volumes_Å3": {"Cu": 14.2, "Ti": 10.1, "Ga": 14.6}}, "ground_state": {"method": "r²SCAN", "program": "our DFT code", "energy_above_hull_meV_per_atom": 19, "magnetic_order": "none"}, "run_times": {"this_property": ["Our DFT code, r²SCAN single point with Bader charges (4 atoms, 16×16×16 k-mesh): 9 s on 4 vCPUs (AMD EPYC)."]}}